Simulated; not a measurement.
{"formula": "Li2MgSi", "space_group": "P-43m", "property": "infrared spectrum", "method": {"name": "r²SCAN, from the harmonic vibrations at Γ and the Born charges", "program": "dft", "known_error": "In our tests of r²SCAN on 200 measured infrared and Raman lines of 41 crystals, half of the frequencies were within 1.6% and nine in ten within 7%, soft ones worst, but no intensity was compared with a measurement."}, "notes": ["By symmetry, the optical modes are 2A1 + 2E, seen in Raman spectra alone; 9T2, seen in both Raman and infrared spectra; and 4T1, seen in neither.", "Only a few kinds of bond are examined in naming a mode's motion, so it may also stretch others.", "The lines are at their harmonic, transverse frequencies. Stability away from Γ wasn't calculated. Intensities are areas, averaged over directions and for a mole of the formula as it's written. A relative one has the largest as 100, and is null where symmetry forbids the line. Only the main shares of the kinetic energy are given.", "The remaining notes are on the crystal's structure and ground state.", "A real form can lie above another if it is made at high pressure or temperature. DFT can also misrank two forms, as r²SCAN puts rutile above anatase, and hcp Co above bcc."], "caution": "The crystal's structure or ground state is in some doubt; see the notes after the results.", "structure": {"cell": {"a": 6.348}, "sites": [["Li", "1a", 0, 0, 0], ["Li", "3d", 0.5, 0, 0], ["Li", "4e", 0.227, 0.227, 0.227], ["Mg", "1b", 0.5, 0.5, 0.5], ["Mg", "3c", 0, 0.5, 0.5], ["Si", "4e", 0.7526, 0.7526, 0.7526]], "relaxed_in": "r²SCAN", "starting_structure": "a calculated one from the Materials Project"}, "values": {"infrared_active_lines": 9, "strongest_line_cm-1": 225, "its_intensity_km_per_mol": 2200, "total_intensity_km_per_mol": 2408, "highest_polar_longitudinal_frequency_cm-1": 425, "lines": [{"frequency_cm-1": 99, "symmetry": "T1", "relative_intensity": null, "raman_active": false, "kinetic_energy": "Li 39%, Mg 34%, Si 26%"}, {"frequency_cm-1": 106, "symmetry": "T2", "relative_intensity": 0, "raman_active": true, "kinetic_energy": "Li 57%, Si 25%, Mg 18%"}, {"frequency_cm-1": 201, "symmetry": "T2", "relative_intensity": 2, "raman_active": true, "kinetic_energy": "Mg 84%", "motion": "stretches Mg–Si"}, {"frequency_cm-1": 221, "symmetry": "E", "relative_intensity": null, "raman_active": true, "kinetic_energy": "Si 62%, Li 38%", "motion": "stretches Li–Si"}, {"frequency_cm-1": 225, "symmetry": "T2", "relative_intensity": 100, "raman_active": true, "kinetic_energy": "Li 49%, Si 42%", "motion": "stretches Li–Si"}, {"frequency_cm-1": 230, "symmetry": "A1", "relative_intensity": null, "raman_active": true, "kinetic_energy": "Si 68%, Li 32%", "motion": "stretches Li–Si"}, {"frequency_cm-1": 241, "symmetry": "T2", "relative_intensity": 0, "raman_active": true, "kinetic_energy": "Si 66%, Li 31%"}, {"frequency_cm-1": 244, "symmetry": "T1", "relative_intensity": null, "raman_active": false, "kinetic_energy": "Li 54%, Si 41%"}, {"frequency_cm-1": 249, "symmetry": "T1", "relative_intensity": null, "raman_active": false, "kinetic_energy": "Mg 51%, Si 31%, Li 18%", "motion": "stretches Mg–Si"}, {"frequency_cm-1": 279, "symmetry": "T2", "relative_intensity": 4, "raman_active": true, "kinetic_energy": "Mg 57%, Li 34%", "motion": "stretches Mg–Si"}, {"frequency_cm-1": 291, "symmetry": "E", "relative_intensity": null, "raman_active": true, "kinetic_energy": "Li 62%, Si 38%"}, {"frequency_cm-1": 292, "symmetry": "A1", "relative_intensity": null, "raman_active": true, "kinetic_energy": "Li 68%, Si 32%"}, {"frequency_cm-1": 302, "symmetry": "T2", "relative_intensity": 0, "raman_active": true, "kinetic_energy": "Mg 65%, Li 30%", "motion": "stretches Mg–Si"}, {"frequency_cm-1": 367, "symmetry": "T2", "relative_intensity": 0, "raman_active": true, "kinetic_energy": "Li 74%, Mg 25%"}, {"frequency_cm-1": 377, "symmetry": "T2", "relative_intensity": 2, "raman_active": true, "kinetic_energy": "Li 92%", "motion": "stretches Li–Si"}, {"frequency_cm-1": 384, "symmetry": "T1", "relative_intensity": null, "raman_active": false, "kinetic_energy": "Li 88%", "motion": "stretches Li–Si"}, {"frequency_cm-1": 425, "symmetry": "T2", "relative_intensity": 0, "raman_active": true, "kinetic_energy": "Li 99%", "motion": "stretches Li–Si"}]}, "ground_state": {"method": "r²SCAN", "program": "dft", "energy_above_hull_meV_per_atom": 7, "magnetic_order": "none"}, "notes_on_the_results": {"notes": ["The Born charges, as means over directions and each element's atoms, are 1.01 for Li, 1.38 for Mg and −3.40 for Si. A line's dipole needn't follow from the mean Born charges, since their principal values run from 0.40 to 1.36 for Li and from 1.15 to 1.94 for Mg. A flat surface's strongest phonon polariton, at which the permittivity is −1, lies at 305 cm⁻¹, and most of its motion is that of lines of higher frequency than the one at 225 cm⁻¹.", "The remaining notes are on the crystal's structure and ground state.", "The crystal lies 7 meV per atom above another structure of this formula, one from our own calculations in space group P6_3mc.", "In r²SCAN, a gap as narrow as this crystal's is often half the real one, or less."]}, "run_times": {"this_property": ["r²SCAN DFPT Γ-point phonons, permittivity and Born charges with their ground state (16 atoms, 256 k-points, 18×18×18 k-mesh for the density and further k-points of its own for the field's response): 80 s on 16 vCPUs (AMD EPYC)."]}}